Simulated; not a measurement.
{"formula": "Li2CO3", "space_group": "C2/c", "property": "the electronic and static permittivities, Born charges and optical vibrations at Γ", "method": {"name": "the dielectric response, starting from the crystal as relaxed in PBE+D3", "program": "our DFT code", "run_in": "PBE+D3", "as_run": ["Our DFT code calculated the response to a field and the vibrations at Γ by perturbation theory in PBE+D3, for the relaxed crystal."], "by_quantity": ["birefringence: PBE+D3, of the electrons alone, at long wavelengths; in size", "refractive index: PBE+D3, of the electrons alone, at long wavelengths"], "in_general": "Perturbation theory gives the electronic permittivity and, except in most magnets, the Born charges. Where it can't take the ground state's functional, another stands in. Harmonic vibrations give the ions' part. Against measurements, r²SCAN's electronic permittivity was typically 5% off (HSE06's 2%), at worst 31% high or 66% low, and the top frequency 3%. Across 120 crystals, r²SCAN's static permittivity was typically 4% off below 20, and 21% above. Our DFT code gives the electrons' response and force constants. A repeat uses VASP. Our own scripts take slopes where runs give only forces or Berry phases, impose symmetry and sum rules, find the modes, and apply Gonze and Lee's formulas."}, "notes": ["Our DFT code calculated the response to a field and the vibrations at Γ by perturbation theory in PBE+D3, for the relaxed crystal."], "structure": {"cell": {"a": 8.345, "b": 4.978, "c": 6.132, "beta": 114.75}, "sites": [["Li", "8f", 0.1967, 0.0537, 0.3347], ["C", "4e", 0, 0.5671, 0.25], ["O", "4e", 0, 0.8242, 0.25], ["O", "8f", 0.1474, 0.4359, 0.3123]], "relaxed_in": "PBE+D3", "starting_structure": "a measured one from the Crystallography Open Database"}, "values": {"electronic_permittivity": 2.42, "static_permittivity": 5.5, "refractive_index": 1.557, "birefringence": 0.156, "lowest_optical_vibration_at_Γ_in_cm⁻¹": 97, "highest_vibration_at_Γ_without_the_longitudinal_shift_in_cm⁻¹": 1458, "highest_vibration_at_Γ_with_the_longitudinal_shift_in_cm⁻¹": 1588}, "notes_on_the_results": {"notes": ["Electronic permittivity ε∞, with the ions held: 2.58 along b, and from 2.11 to 2.59 in the plane of a and c, with a mean of 2.42. Well below the gap and above the vibrations, the mean gives a refractive index of 1.557, and the birefringence is 0.156.", "Born charges in e, as means over directions: Li +1.06, C +2.03 (principal values +0.42, +2.80 and +2.88), O1 −1.36 (principal values −2.27, −1.12 and −0.68), O2 −1.40 (principal values −2.33, −1.02 and −0.85).", "Static permittivity, with the ions free and the cell held: 4.98 along b, and from 5.06 to 6.40 in the plane of a and c, with a mean of 5.48. Of the 3.05 that the ions add to the mean, 0.68 comes from the vibration at 351 cm⁻¹ (kinetic energy 66% Li and 31% O), 0.63 from that at 135 cm⁻¹ (86% O and 13% Li) and 0.40 from that at 504 cm⁻¹ (82% Li and 15% O). The polar vibrations' mean frequency, weighted by what each adds and taken over inverse squares, is 252 cm⁻¹.", "Optical vibrations at Γ, without the longitudinal shift, run from 97 to 1458 cm⁻¹, and number 33. The lowest one's kinetic energy is 80% O and 12% C, and the highest one's 72% C and 27% O. With the field that a long polar wave brings, the highest frequency in any direction is 1588 cm⁻¹."]}, "run_times": {"this_calculation": ["Our DFT code, PBE+D3 DFPT Γ-point phonons, permittivity and Born charges with their ground state (12 atoms, 72 k-points): 70 s on 16 vCPUs (Intel Xeon)."]}}